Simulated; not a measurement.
{"material": "amorphous Al₀.₇Hf₀.₃O₁N₀.₄₃ on 4H-SiC", "family": "amorphous insulators on GaN and silicon carbide", "design": {"channel": "4H-SiC", "host": "Al", "guest": "Hf", "share": 0.3, "nitrogen": 0.3}, "what": "one cell of amorphous Al₀.₇Hf₀.₃O₁N₀.₄₃", "formula": "Al35Hf15N21O51", "method": "Quenched from the melt with the learned potential PET-MAD, which also gave the vibrations, and relaxed with its cell in r²SCAN (our DFT code). The gap with vibrations is from one snapshot, so its difference from the gap at rest is noisy. A gap is at Γ. It passes over one filled level for every 20 anions, and up to as many empty ones that are spread over fewer than ten atoms. Our DFT code is version 0.2.0, and VASP is version 6.6.1, in our patched build r10. PET-MAD gives forces in two ways, as the gradient of its energy and by a quicker direct prediction, which needn't agree with it. This cell was quenched with the gradient, and the glasses in the method's own check against measurements with the direct forces. The optical permittivity is from r²SCAN in VASP.", "check_against_measurements": {"summary": "Barriers for holes were compared with 18 photoemission values from three groups, mostly of simple oxides on GaN. A change of insulator within one group's values was 0.63 eV off, against 1.03 eV for predicting no change, but among the metal oxides alone it was hardly better than predicting no change. Barriers for electrons failed the same check (1.6 eV off, no better than no change), and oxynitrides, the interface's own dipole and the other properties are unchecked.", "properties": {"barrier for holes": {"bar": "missed, with an error in a change of 0.63 eV, where 0.5 was allowed and predicting no change gives 1.03", "least_change_taken_as_resolved": "0.65 eV"}}, "failed": {"barrier for electrons": "an error in a change of 1.63 eV, against a bar of 0.50 and 1.60 for predicting no change"}}, "known_limit": "Against 12 measured cases on GaN and SiC, ten of this method's conduction edges were within about 0.8 eV, as often high as low. MgO's was about 3 eV too low, and that of an oxide of Al and Ti 1.5 eV too high. So a change in the barrier for electrons between insulators was no better than predicting none.", "caveats": ["By our own rule, a cell is partly crystallised if its cations' strongest Bragg peak is over half a perfect crystal's. Glassy ones have 0.15 to 0.4 of it, and some lie between.", "The hybrid's gaps of these glasses can miss those of real films by about 2 eV either way. Silica's is 9.9 eV against a measured 8.9 (Afanas'ev and Stesmans, 2000), and MgO's barriers on GaN are 2.3 eV for holes and 0.1 for electrons, against a measured 1.2 and 2.8 (Supardan and colleagues, 2019)."], "quench_ps": 13.8, "partly_crystallised": false, "density_g_cm3": 5.637, "optical_permittivity_zz": 3.893, "gap_ev": {"r2scan": 3.509, "hse06": 4.371, "dielectric_dependent_pbe0": 5.165, "dielectric_dependent_pbe0_with_vibrations": 5.071}, "cations": {"Al": {"anions_around": 4.286, "median_bond_angstrom": 1.845}, "Hf": {"anions_around": 6.333, "median_bond_angstrom": 2.139}}, "largest_force_left_ev_angstrom": 0.018, "structure_from_learned_potential": {"lattice_angstrom": [[11.167, 0.0, 0.0], [0.0, 11.167, 0.0], [0.0, 0.0, 11.167]], "sites_fractional": [["Hf", 0.3693, 0.561, 0.2504], ["O", 0.2309, 0.5665, 0.141], ["N", 0.6812, 0.2555, 0.0982], ["O", 0.484, 0.4308, 0.3046], ["Al", 0.0382, 0.9137, 0.2404], ["O", 0.0903, 0.7706, 0.2268], ["O", 0.453, 0.2296, 0.2098], ["Al", 0.4826, 0.2689, 0.851], ["Al", 0.603, 0.4394, 0.4068], ["Hf", 0.5412, 0.5761, 0.988], ["O", 0.0074, 0.8007, 0.6414], ["O", 0.6788, 0.0488, 0.3792], ["O", 0.523, 0.0278, 0.1262], ["Al", 0.6223, 0.1791, 0.4609], ["O", 0.2695, 0.4281, 0.3533], ["Al", 0.5926, 0.4648, 0.7072], ["N", 0.3248, 0.9214, 0.2046], ["Hf", 0.2735, 0.4388, 0.9919], ["N", 0.2411, 0.1802, 0.2718], ["Al", 0.1266, 0.4476, 0.4206], ["O", 0.9599, 0.3071, 0.661], ["N", 0.372, 0.8922, 0.9716], ["O", 0.2871, 0.3665, 0.6345], ["Al", 0.3764, 0.0908, 0.1837], ["O", 0.6538, 0.2994, 0.3442], ["N", 0.1472, 0.7583, 0.8716], ["Al", 0.144, 0.1507, 0.3932], ["O", 0.8683, 0.426, 0.1329], ["O", 0.2151, 0.8319, 0.4854], ["N", 0.0807, 0.2873, 0.4694], ["Al", 0.7438, 0.8907, 0.9488], ["Al", 0.5486, 0.3525, 0.1658], ["O", 0.4776, 0.6644, 0.1474], ["O", 0.0922, 0.008, 0.1224], ["Al", 0.3595, 0.2932, 0.3242], ["Al", 0.2729, 0.6842, 0.5231], ["O", 0.6648, 0.5813, 0.3806], ["N", 0.7511, 0.5795, 0.9454], ["Al", 0.4783, 0.9631, 0.867], ["O", 0.5285, 0.7472, 0.9271], ["Hf", 0.8593, 0.5845, 0.3527], ["Hf", 0.5768, 0.7686, 0.7211], ["N", 0.7456, 0.4248, 0.7406], ["O", 0.8364, 0.6705, 0.191], ["Al", 0.3239, 0.8542, 0.3555], ["N", 0.0186, 0.5651, 0.0328], ["Hf", 0.8103, 0.2858, 0.2358], ["O", 0.0656, 0.0084, 0.37], ["Al", 0.2474, 0.1502, 0.8823], ["O", 0.7474, 0.248, 0.5408], ["Al", 0.9084, 0.0488, 0.0864], ["Al", 0.8317, 0.6651, 0.8309], ["O", 0.5978, 0.8296, 0.2987], ["O", 0.1392, 0.3288, 0.0685], ["O", 0.5438, 0.5991, 0.7625], ["N", 0.1474, 0.5643, 0.549], ["Al", 0.0174, 0.638, 0.6222], ["Al", 0.625, 0.1138, 0.0433], ["O", 0.8944, 0.6269, 0.5244], ["O", 0.3367, 0.2921, 0.904], ["O", 0.5588, 0.3987, 0.9077], ["N", 0.765, 0.1536, 0.7747], ["O", 0.7585, 0.034, 0.0207], ["O", 0.8557, 0.4054, 0.387], ["Al", 0.9973, 0.3912, 0.0361], ["Hf", 0.0408, 0.9053, 0.8296], ["O", 0.7555, 0.7261, 0.7098], ["N", 0.04, 0.0487, 0.691], ["O", 0.1806, 0.9988, 0.8943], ["Hf", 0.1523, 0.2181, 0.6458], ["Hf", 0.4924, 0.8435, 0.1085], ["O", 0.812, 0.7685, 0.3734], ["Al", 0.139, 0.1788, 0.1376], ["Al", 0.662, 0.046, 0.7235], ["Al", 0.5633, 0.708, 0.4019], ["N", 0.8744, 0.9472, 0.2219], ["O", 0.524, 0.1211, 0.9052], ["O", 0.8761, 0.8118, 0.8958], ["N", 0.3871, 0.6911, 0.3924], ["Hf", 0.3279, 0.7492, 0.8506], ["O", 0.5332, 0.4611, 0.5471], ["O", 0.4186, 0.4365, 0.0958], ["Al", 0.435, 0.3347, 0.5847], ["Al", 0.238, 0.5109, 0.6837], ["O", 0.319, 0.652, 0.6748], ["Al", 0.8395, 0.0264, 0.3655], ["Hf", 0.808, 0.7916, 0.5475], ["O", 0.9581, 0.1961, 0.1382], ["N", 0.5714, 0.0602, 0.586], ["O", 0.123, 0.232, 0.8239], ["Hf", 0.068, 0.9454, 0.5446], ["O", 0.3145, 0.1332, 0.7312], ["N", 0.4152, 0.8836, 0.7261], ["N", 0.5375, 0.2984, 0.7022], ["O", 0.4229, 0.9501, 0.4363], ["N", 0.6391, 0.9199, 0.8224], ["O", 0.444, 0.2395, 0.459], ["O", 0.1793, 0.4934, 0.8313], ["N", 0.9631, 0.5826, 0.7672], ["Al", 0.8547, 0.5812, 0.0685], ["Al", 0.5823, 0.9369, 0.4427], ["Al", 0.7063, 0.2757, 0.6889], ["Al", 0.0892, 0.6236, 0.1772], ["N", 0.6184, 0.7985, 0.5341], ["O", 0.0396, 0.5411, 0.3115], ["O", 0.6407, 0.478, 0.1152], ["O", 0.3622, 0.5863, 0.9271], ["N", 0.9122, 0.3399, 0.9066], ["O", 0.8804, 0.9546, 0.5054], ["O", 0.2154, 0.0844, 0.5264], ["Al", 0.9053, 0.286, 0.4921], ["Al", 0.7602, 0.8168, 0.2233], ["O", 0.8814, 0.1774, 0.3676], ["O", 0.6823, 0.8256, 0.0818], ["Al", 0.2386, 0.9569, 0.048], ["Hf", 0.9393, 0.1726, 0.8166], ["Al", 0.078, 0.6101, 0.8841], ["Al", 0.9058, 0.4263, 0.761], ["Hf", 0.3902, 0.0198, 0.6068], ["Hf", 0.734, 0.3885, 0.9611], ["O", 0.9574, 0.0362, 0.9322], ["O", 0.2751, 0.1207, 0.0486]]}, "structure_after_r2scan": {"lattice_angstrom": [[11.194, 0.07, 0.062], [0.07, 11.126, 0.064], [0.062, 0.064, 11.193]], "sites_fractional": [["Hf", 0.3682, 0.5612, 0.2504], ["O", 0.2298, 0.5664, 0.1421], ["N", 0.6812, 0.2543, 0.0994], ["O", 0.4842, 0.4309, 0.3041], ["Al", 0.0391, 0.9153, 0.2397], ["O", 0.0864, 0.7702, 0.2212], ["O", 0.455, 0.2275, 0.2127], ["Al", 0.4815, 0.27, 0.8521], ["Al", 0.6021, 0.4395, 0.4052], ["Hf", 0.5413, 0.5766, 0.9875], ["O", 0.0066, 0.7988, 0.638], ["O", 0.6801, 0.0482, 0.3792], ["O", 0.5228, 0.0267, 0.1234], ["Al", 0.6249, 0.1788, 0.4624], ["O", 0.27, 0.4272, 0.3541], ["Al", 0.5913, 0.4651, 0.7053], ["N", 0.3265, 0.9216, 0.2052], ["Hf", 0.2726, 0.4404, 0.9939], ["N", 0.2427, 0.1808, 0.2714], ["Al", 0.127, 0.447, 0.4214], ["O", 0.9585, 0.307, 0.6603], ["N", 0.3718, 0.8886, 0.972], ["O", 0.2866, 0.3668, 0.6342], ["Al", 0.3775, 0.0904, 0.1847], ["O", 0.6536, 0.2985, 0.3454], ["N", 0.1471, 0.7567, 0.8693], ["Al", 0.145, 0.1504, 0.3931], ["O", 0.8659, 0.4261, 0.1322], ["O", 0.216, 0.8321, 0.485], ["N", 0.0793, 0.2867, 0.4684], ["Al", 0.7441, 0.8915, 0.9489], ["Al", 0.5479, 0.3512, 0.1657], ["O", 0.4766, 0.6635, 0.1471], ["O", 0.0948, 0.0117, 0.1238], ["Al", 0.3603, 0.2918, 0.3259], ["Al", 0.2732, 0.6838, 0.5225], ["O", 0.6648, 0.5807, 0.379], ["N", 0.7512, 0.5797, 0.9446], ["Al", 0.4772, 0.9621, 0.8672], ["O", 0.5331, 0.7475, 0.9269], ["Hf", 0.8587, 0.5847, 0.3532], ["Hf", 0.5779, 0.7683, 0.7229], ["N", 0.7438, 0.4243, 0.7421], ["O", 0.8363, 0.6707, 0.1908], ["Al", 0.3268, 0.8568, 0.3572], ["N", 0.0174, 0.5628, 0.0326], ["Hf", 0.809, 0.2863, 0.2354], ["O", 0.0671, 0.0081, 0.3693], ["Al", 0.2472, 0.1525, 0.8824], ["O", 0.7484, 0.2475, 0.5416], ["Al", 0.9065, 0.0515, 0.0858], ["Al", 0.8331, 0.6677, 0.8314], ["O", 0.5981, 0.8296, 0.299], ["O", 0.1383, 0.3276, 0.0688], ["O", 0.5415, 0.5985, 0.7632], ["N", 0.1482, 0.5638, 0.548], ["Al", 0.0168, 0.6371, 0.6205], ["Al", 0.6247, 0.1139, 0.0424], ["O", 0.8936, 0.6245, 0.5246], ["O", 0.3354, 0.2939, 0.9037], ["O", 0.5573, 0.3969, 0.9102], ["N", 0.7651, 0.1523, 0.775], ["O", 0.759, 0.0343, 0.019], ["O", 0.853, 0.4055, 0.3868], ["Al", 0.995, 0.3868, 0.0372], ["Hf", 0.0439, 0.9081, 0.8318], ["O", 0.756, 0.7279, 0.7108], ["N", 0.0414, 0.0478, 0.6913], ["O", 0.1823, 0.9995, 0.8963], ["Hf", 0.1517, 0.2173, 0.6458], ["Hf", 0.4938, 0.8424, 0.1089], ["O", 0.8116, 0.7703, 0.3735], ["Al", 0.1426, 0.1778, 0.1381], ["Al", 0.6615, 0.0465, 0.7242], ["Al", 0.5633, 0.7075, 0.4028], ["N", 0.8749, 0.9492, 0.2211], ["O", 0.5233, 0.1211, 0.9048], ["O", 0.8772, 0.8129, 0.8955], ["N", 0.3885, 0.6913, 0.3927], ["Hf", 0.3266, 0.7489, 0.8499], ["O", 0.5327, 0.4612, 0.546], ["O", 0.4158, 0.4342, 0.0978], ["Al", 0.4348, 0.3348, 0.5858], ["Al", 0.2376, 0.511, 0.6838], ["O", 0.318, 0.6511, 0.6737], ["Al", 0.8402, 0.0261, 0.3651], ["Hf", 0.8092, 0.7907, 0.5471], ["O", 0.955, 0.1991, 0.1356], ["N", 0.5735, 0.0596, 0.5861], ["O", 0.1218, 0.2324, 0.8227], ["Hf", 0.0668, 0.9448, 0.5442], ["O", 0.3145, 0.1345, 0.7305], ["N", 0.4158, 0.8856, 0.7261], ["N", 0.5378, 0.2994, 0.7032], ["O", 0.4245, 0.9526, 0.4363], ["N", 0.6386, 0.92, 0.8239], ["O", 0.4439, 0.2392, 0.4615], ["O", 0.1816, 0.4945, 0.8325], ["N", 0.9632, 0.5819, 0.7669], ["Al", 0.8526, 0.5809, 0.0688], ["Al", 0.5831, 0.9369, 0.4426], ["Al", 0.707, 0.2761, 0.6891], ["Al", 0.0863, 0.6221, 0.1753], ["N", 0.619, 0.7969, 0.5345], ["O", 0.0389, 0.5399, 0.3116], ["O", 0.6388, 0.4768, 0.1141], ["O", 0.3625, 0.5879, 0.9296], ["N", 0.9115, 0.3402, 0.9062], ["O", 0.8805, 0.9545, 0.5051], ["O", 0.2155, 0.0844, 0.526], ["Al", 0.9045, 0.2855, 0.4904], ["Al", 0.761, 0.8181, 0.2233], ["O", 0.8823, 0.177, 0.367], ["O", 0.6837, 0.8261, 0.0827], ["Al", 0.2412, 0.9574, 0.0498], ["Hf", 0.9372, 0.1743, 0.8167], ["Al", 0.0768, 0.609, 0.8834], ["Al", 0.9037, 0.4269, 0.7601], ["Hf", 0.3917, 0.0219, 0.6063], ["Hf", 0.7327, 0.3884, 0.9591], ["O", 0.959, 0.0372, 0.9334], ["O", 0.2778, 0.1208, 0.0482]]}, "run_times": ["r²SCAN and HSE06 on the channel's crystal in our DFT code (8 atoms): 8 s on 16 vCPUs (Intel Xeon).", "melt and quench of the insulator on the channel with PET-MAD, 10 runs (293 atoms): 1,330 to 4,044 s each on 16 vCPUs (AMD EPYC).", "r²SCAN relaxation of the stack in our DFT code, 10 runs (389 atoms): 214 to 770 s each on 16 vCPUs (AMD EPYC, Intel Xeon).", "melt, quench and vibrations of the glass with PET-MAD, on its energy's gradient, 6 runs (122 atoms): 3,407 to 4,444 s each on 4 vCPUs (AMD EPYC).", "r²SCAN relaxation of the glass in our DFT code, 6 runs (122 atoms): 259 to 600 s each on 16 vCPUs (AMD EPYC, Intel Xeon).", "levels of the glass in our DFT code, once with HSE06 and twice with dielectric-dependent PBE0, 6 runs (122 atoms): 296 to 599 s each on 16 vCPUs (AMD EPYC, Intel Xeon)."]}